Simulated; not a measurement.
{"formula": "C8H6Mn2O6S3", "space_group": "P2_1/m", "property": "relaxed structure and formation energy", "method": {"name": "r²SCAN+rVV10", "program": "dft", "known_error": "On molecular and organic crystals with hydrogen in our tests, none with a Hubbard U, it put 14 formation energies 0.1 eV per atom below their measured enthalpies, and made volumes 5% too small, on average. Its competing phases and elements may have used any of our builds. Put on one zero, their energies agreed within 0.13 meV per atom in nine of ten, but about one magnetic run in fifty ended in another state."}, "notes": ["The hull is built from a list of measured and predicted phases of these elements, in the same method. Most of those were relaxed by a learned potential and then loosely by DFT, which in a few left the potential's cell as it was.", "In our tests the cohesive energies of 22 transition metals missed by 0.4 eV per atom on average, and a compound carries its elements' errors in proportion.", "The formation energy leaves out zero-point energy, which matters with so much hydrogen.", "The cohesive energy is relative to free atoms, and not to free molecules.", "An organic compound can lie far above the hull and still keep, since its bonds change only over high barriers.", "The groups are judged by their atoms' distances, and leave out bonds to metals.", "A label such as Mn1 counts that element's sites, in the structure's order.", "Our list of phases has no other structure of this formula, so none was compared.", "In a crystal of molecules, the gap in r²SCAN+rVV10 was typically 35 to 45% narrower than by G₀W₀ in our tests."], "values": {"formation_energy_eV_per_atom": -0.53, "energy_above_hull_meV_per_atom": 307, "cohesive_energy_eV_per_atom": 4.89, "band_gap_eV": 2.44, "gap_is_direct": true, "least_direct_gap_eV": 2.44, "density_g_per_cm3": 1.94, "volume_Å3_per_atom": 13.83, "magnetic_order": "none", "covalent_groups_of_non_metals_per_formula_unit": {"C2H6S": 1, "CO": 6, "S2": 1}, "dimensions_of_bonding": 0, "is_polar": false, "nearest_neighbours_Å": {"H–C": 1.09, "C–O": 1.15, "Mn–C": 1.78, "C–S": 1.8, "S–S": 2.05}, "neighbours": {"Mn1 and Mn2": "3 C at 1.78 to 1.79 Å and 3 S at 2.34 to 2.37 Å", "H1, H2 and H3": "1 C at 1.09 Å", "C1, C2, C3 and C5": "1 O at 1.15 Å and 1 Mn at 1.78 to 1.79 Å (O–C–Mn 177 to 179°)", "C4": "3 H at 1.09 Å and 1 S at 1.80 Å", "O1, O2, O3 and O4": "1 C at 1.15 Å", "S1": "2 C at 1.80 Å (100° apart) and 2 Mn at 2.34 and 2.35 Å", "S2": "1 S at 2.05 Å and 2 Mn at 2.36 and 2.37 Å"}, "shortest_distances_of_other_pairs_Å": {"Mn–Mn": 3.44}, "lowest_mixture_of_other_formulas": [{"formula": "H2O", "space_group": "R-3", "share_of_atoms": 0.36, "formation_energy_eV_per_atom": -1.067, "structure_is_from": "the Materials Project"}, {"formula": "C", "share_of_atoms": 0.28}, {"formula": "MnCO3", "space_group": "R-3c", "share_of_atoms": 0.2, "formation_energy_eV_per_atom": -1.782, "structure_is_from": "the Materials Project"}, {"formula": "MnS2", "space_group": "P-3m1", "share_of_atoms": 0.12, "formation_energy_eV_per_atom": -0.8, "structure_is_by_analogy": true}, {"formula": "S", "share_of_atoms": 0.04}], "energy_above_that_mixture_meV_per_atom": 307}, "structure": {"cell": {"a": 8.253, "b": 10.413, "c": 8.789, "beta": 113.69}, "sites": [["Mn", "2e", 0.1293, 0.25, 0.2537], ["Mn", "2e", 0.8229, 0.25, 0.8486], ["H", "4f", 0.2371, 0.5298, 0.8647], ["H", "4f", 0.2767, 0.6238, 0.713], ["H", "4f", 0.4343, 0.6243, 0.9247], ["C", "2e", 0.3639, 0.25, 0.3339], ["C", "2e", 0.8683, 0.25, 0.6659], ["C", "4f", 0.1423, 0.1232, 0.3937], ["C", "4f", 0.2944, 0.6182, 0.8422], ["C", "4f", 0.3363, 0.6257, 0.2317], ["O", "2e", 0.5162, 0.25, 0.3908], ["O", "2e", 0.9038, 0.25, 0.5524], ["O", "4f", 0.1589, 0.0397, 0.4845], ["O", "4f", 0.4408, 0.5456, 0.2835], ["S", "2e", 0.8201, 0.25, 0.1135], ["S", "4f", 0.0995, 0.1518, 0.0022]], "relaxed_in": "r²SCAN+rVV10", "before_relaxation": {"source": "a measured one from the Crystallography Open Database", "space_group": "P2_1/m", "cell": {"a": 8.461, "b": 10.598, "c": 9.028, "beta": 114.19}, "sites": [["Mn", "2e", 0.1252, 0.25, 0.2514], ["Mn", "2e", 0.8229, 0.25, 0.8567], ["H", "4f", 0.2414, 0.5417, 0.8614], ["H", "4f", 0.2693, 0.6226, 0.7287], ["H", "4f", 0.4087, 0.6243, 0.9085], ["C", "2e", 0.3577, 0.25, 0.3289], ["C", "2e", 0.8638, 0.25, 0.6742], ["C", "4f", 0.1405, 0.1258, 0.3925], ["C", "4f", 0.287, 0.6195, 0.8407], ["C", "4f", 0.3364, 0.6271, 0.2246], ["O", "2e", 0.5052, 0.25, 0.3818], ["O", "2e", 0.892, 0.25, 0.5618], ["O", "4f", 0.1573, 0.0468, 0.4825], ["O", "4f", 0.4386, 0.5507, 0.2768], ["S", "2e", 0.8225, 0.25, 0.1155], ["S", "4f", 0.0929, 0.1534, 0.0058]]}}, "measured": ["Measured at an unlisted temperature: a = 8.461 Å, b = 10.598 Å, c = 9.028 Å and β = 114.19° (Inorganic Chemistry, 2002; COD 4318689). The relaxed volume is 6.3% smaller. In the measured cell, the relaxed fractional coordinates put every atom but H within 0.16 Å of its measured place, and every H within 0.21 Å. A measured place of H is often rough, above all where it was found with X-rays, which hardly see H and put it too near the atom that it is bonded to."], "notes_on_the_results": {"notes": ["DFT reaches this structure both by itself and after a learned potential has taken the relaxation's first steps. No distortion of lower symmetry was looked for, except any that an order of spins or orbitals brings, so the crystal may be unstable against one.", "Its volume ends 6% smaller than in the measured structure from which it began. The calculation leaves out thermal and zero-point expansion.", "Through its 3 S, each Mn shares a face with 1 Mn. That count leaves out C and O.", "The strongest bonds, judged by their lengths, form separate Mn₂H₆C₈O₆S₃ groups, and the shortest contact between those is H–O at 2.51 Å. Between atoms other than H it is O–O at 2.87 Å.", "The formation energy is relative to antiferromagnetic δ-Mn (lower in r²SCAN+rVV10 than its usual form), H₂ molecules, graphite, O₂ molecules and orthorhombic S₈.", "No moments survive from a start with parallel spins.", "The band gap is direct, at the zone-boundary point k = (0, 0, 0.5). The conduction bands are as low at Γ, to within 0.01 eV. Here k is in the reciprocal axes of the conventional cell."]}, "run_times": {"relaxation_and_ground_state": ["The learned potential PET-OMat, first guess at the structure, which DFT may not use (50 atoms): 20 s on 4 vCPUs (Intel Xeon).", "r²SCAN+rVV10 single point, 2 runs (50 atoms, spin-polarised): 24 s (12 k-points) and 24 s (16 k-points) on 16 vCPUs (Intel Xeon).", "r²SCAN+rVV10 relaxation, 4 runs (50 atoms): from 11 s (16 k-points, 2 steps) to 42 s (12 k-points, 14 steps) on 16 vCPUs (Intel Xeon), summing to 1.7 min.", "r²SCAN+rVV10 single point with band energies, 2 runs (50 atoms, 16 k-points): 27 s (bands at 30 k-points) and 51 s (bands at 68 k-points) on 16 vCPUs (Intel Xeon).", "Together these used 62 vCPU-minutes."]}}